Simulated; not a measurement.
{"formula": "MnICl3", "space_group": "P2_1/c", "property": "electric field gradients and quadrupole couplings", "method": {"name": "r²SCAN+U+rVV10 (U = 1.7 eV on Mn)", "program": "dft", "known_error": "In our tests on 74 crystals, none a known magnet or with a U, 83 quadrupole couplings lay typically 10% from the measured ones, but small ones can be far off, and in four salts with nearly degenerate d orbitals Fe's Mössbauer splittings were mostly 1.6 to 3 times too large."}, "notes": ["The gradients are for atoms at rest. Vzz is the tensor's principal value of largest size. A coupling is the size of eQVzz/h, for the isotope's tabulated quadrupole moment Q (Stone, IAEA, INDC(NDS)-0833, 2021). A site's number counts its element's sites in the structure's order.", "Spin–orbit coupling is left out, which can move the gradients at and beside I. In our tests it moved some heavy elements' by next to nothing, and Bi's in Bi₂Se₃ by over half.", "The gradients are those of the magnetic state, whose order, uneven filling of the orbitals or slight distortion can give a site a gradient or an asymmetry that the structure's symmetry forbids. Where it makes a site's atoms differ, the largest is given. An NQR line leaves out the hyperfine field of that order, which would split it.", "The remaining notes are on the crystal's structure and ground state.", "r²SCAN+U+rVV10 can choose the wrong magnetic order, or give one to a crystal that really has none."], "caution": "Some of these results are doubtful; see the notes after them.", "values": {"sites": {"Mn": {"Vzz_1e21_V_per_m2": 1.64, "asymmetry": 0.3, "isotope": "55Mn", "quadrupole_coupling_size_MHz": 13.0, "highest_NQR_line_MHz": 3.85}, "I": {"Vzz_1e21_V_per_m2": 123, "asymmetry": 0.26, "isotope": "127I", "quadrupole_coupling_size_MHz": 2054, "highest_NQR_line_MHz": 608}, "Cl1": {"Vzz_1e21_V_per_m2": -11.3, "asymmetry": 0.81, "Vzz_axis": "at 87° to its shortest bond (to Mn)", "isotope": "35Cl", "quadrupole_coupling_size_MHz": 22.4, "highest_NQR_line_MHz": 12.4}, "Cl2": {"Vzz_1e21_V_per_m2": -12.8, "asymmetry": 0.58, "Vzz_axis": "at 89° to its shortest bond (to Mn)", "isotope": "35Cl", "quadrupole_coupling_size_MHz": 25.4, "highest_NQR_line_MHz": 13.4}, "Cl3": {"Vzz_1e21_V_per_m2": 17.9, "asymmetry": 0.09, "Vzz_axis": "towards a neighbouring Mn", "isotope": "35Cl", "quadrupole_coupling_size_MHz": 35.4, "highest_NQR_line_MHz": 17.7}}}, "structure": {"cell": {"a": 10.352, "b": 6.024, "c": 9.507, "beta": 112.55}, "sites": [["Mn", "4e", 0.0626, 0.2445, 0.1084], ["I", "4e", 0.4332, 0.6826, 0.9292], ["Cl", "4e", 0.0602, 0.4438, 0.859], ["Cl", "4e", 0.1562, 0.5773, 0.542], ["Cl", "4e", 0.278, 0.1192, 0.7425]], "relaxed_in": "r²SCAN+U+rVV10 (U = 1.7 eV on Mn)", "starting_structure": "a calculated one from the Alexandria database"}, "ground_state": {"method": "r²SCAN+U+rVV10", "program": "dft", "energy_above_hull_meV_per_atom": 94, "magnetic_order": "antiferromagnetic", "kind_of_order_is_decided_in_this_method": false}, "notes_on_the_results": {"notes": ["By Löwdin's projections, Cl1's p orbital along the axis of Vzz holds 1.95 electrons, and the two across it 1.81 each on average; Cl2's p orbital along the axis of Vzz holds 1.95 electrons, and the two across it 1.75 each on average; Cl3's p orbital along the axis of Vzz holds 1.64 electrons, and the two across it 1.93 each on average. These counts move charge from anions to cations, so they compare only between sites with like neighbours, and to about 0.03 electron. In our tests such counts followed large changes of a gradient, but not always those of about 10%.", "At Mn and I, a coarser mesh of k-points may change the gradient by up to a quarter, or by 0.04 × 10²¹ V/m² where it is small.", "Where the asymmetry is near 1, Vzz's sign and axis say little.", "The remaining notes are on the crystal's structure and ground state.", "The crystal's relaxation moved far from the starting structure.", "The magnetic order is undecided, since the lowest states are too close to rank with confidence.", "The electrons with a U may settle in several states, and this is the lowest that a search found in this cell.", "The crystal comes out as a metal with its U, which suits insulators: a U favours moments, and an order of charges or orbitals that would open a gap can be missed.", "Spin–orbit coupling takes the ground state's density of states at the Fermi level from 0.28 to 0.37 per eV per atom."]}, "run_times": {"this_property": ["r²SCAN+U+rVV10 single point with electric field gradients, 2 runs (20 atoms, spin-polarised): 3.9 min (168 k-points) and 13 min (378 k-points) on 16 vCPUs (Intel Xeon).", "r²SCAN+U+rVV10 single point (20 atoms, 168 k-points, spin-polarised): 4.6 min on 16 vCPUs (Intel Xeon).", "Together these used 5.7 vCPU-hours."]}}